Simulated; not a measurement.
{"formula": "C6H7Cl2N", "space_group": "P-1", "property": "band gap", "method": {"name": "HSE06, without phonons or spin–orbit coupling, but for the values that name the coupling", "program": "dft", "known_error": ""}, "notes": ["Coordinates of k are in the reciprocal axes of the conventional cell."], "values": {"band_gap_eV": 3.77, "gap_type": "indirect, but nearly direct", "valence_top_at": "zone-boundary point k = (0, 0.5, 0.5)", "conduction_bottom_at": "Γ", "least_direct_gap_eV": 3.78, "least_direct_gap_at": "Γ", "band_gap_with_spin_orbit_eV": 3.76}, "structure": {"cell": {"a": 6.809, "b": 7.405, "c": 7.414, "alpha": 70.96, "beta": 76.99, "gamma": 72.5}, "sites": [["C", "2i", 0.1439, 0.1863, 0.2168], ["C", "2i", 0.2071, 0.1143, 0.0577], ["C", "2i", 0.2513, 0.4759, 0.0416], ["C", "2i", 0.2928, 0.2275, 0.8852], ["C", "2i", 0.317, 0.411, 0.8792], ["C", "2i", 0.3581, 0.1701, 0.702], ["H", "2i", 0.0734, 0.1081, 0.3544], ["H", "2i", 0.1129, 0.4211, 0.3212], ["H", "2i", 0.1878, 0.9702, 0.0726], ["H", "2i", 0.2618, 0.6152, 0.0514], ["H", "2i", 0.2592, 0.2754, 0.5967], ["H", "2i", 0.3838, 0.5015, 0.7466], ["H", "2i", 0.5198, 0.1757, 0.6459], ["N", "2i", 0.1653, 0.3638, 0.204], ["Cl", "2i", 0.1675, 0.6732, 0.4062], ["Cl", "2i", 0.3343, 0.9305, 0.7207]], "relaxed_in": "r²SCAN+rVV10", "starting_structure": "a measured one from the Crystallography Open Database"}, "ground_state": {"method": "r²SCAN+rVV10", "program": "dft", "energy_above_hull_meV_per_atom": 189, "band_gap_eV": 2.85, "magnetic_order": "none"}, "notes_on_the_results": {"notes": ["The gap with spin–orbit coupling is HSE06's, less the 0.01 eV that the coupling takes from the gap in r²SCAN on this structure."]}, "run_times": {"this_property": ["HSE06 single point with band energies (32 atoms, 36 k-points, bands at 7 k-points): 23 s on 16 vCPUs (AMD EPYC).", "r²SCAN single point, 2 runs (32 atoms): 6 s (36 k-points) and 11 s (144 k-points) on 16 vCPUs (AMD EPYC).", "r²SCAN single point with band energies, 2 runs (32 atoms, 36 k-points): 6 s (bands at 29 k-points) and 13 s (bands at 145 k-points) on 16 vCPUs (AMD EPYC).", "r²SCAN+SOC single point with band energies (32 atoms, 36 k-points, with a search for the band edges over many further k-points): 13 s on 16 vCPUs (AMD EPYC).", "Together these used 19 vCPU-minutes.", "Of these, the runs added for a study of the band edges with spin–orbit coupling (methods run: r²SCAN, r²SCAN+SOC) used 13 vCPU-minutes.", "A calculation may also rest on runs that weren't added for it."]}}